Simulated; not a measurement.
{"formula": "CrRh2O6", "space_group": "P-31m", "property": "optical response and colour of a metal", "method": {"name": "r²SCAN", "program": "dft", "known_error": "In our tests on 21 metals, its reflectance near 633 nm missed the measured one by 4 percentage points in the median, but by 19 to 28 in copper, TiN and AuAl₂, and in an earlier test by 38 in VN."}, "notes": ["The spectrum is that of independent particles, without local fields or spin–orbit coupling. The free electrons' damping isn't calculated, but taken as 0.1 eV. The transitions between bands are smeared by 0.1 eV, and their lifetimes, which would smooth peaks and dips, are left out.", "A reflectance is a flat surface's at normal incidence, and the colour is that of its mirror reflection in daylight. They and ε are means over polarisations. The film is free-standing and has that mean ε, and the sunlight is AM1.5G. The sphere is far smaller than the wavelength, and a value for a range is a mean over photon energy.", "These are the figures of the magnetic order that is given, and can change much with that order. The plasma energy and colour can be far off if the moments are false.", "The lowest plasmon is taken as the first energy at which ε₁ rises through zero with an ε₂ under 2, or under 5 if that zero is sharp. The strongest peak of energy loss can lie far higher. Over 8 eV ε₁ often grazes zero, so the plasmon can be many eV wide, and another zero could have counted. Its energy hasn't been tested against measurement.", "The remaining notes are on the crystal's structure and ground state.", "Without a U, r²SCAN can turn an insulating oxide or halide with moments into a metal.", "r²SCAN can give a metal moments that are too large, or that the real one lacks, and can choose the wrong order."], "caution": "The crystal's structure or ground state is in some doubt; see the notes after the results.", "structure": {"cell": {"a": 4.951, "c": 4.192}, "sites": [["Cr", "1a", 0, 0, 0], ["Rh", "2d", "1/3", "2/3", 0.5], ["O", "6k", 0.3314, 0, 0.2442]], "relaxed_in": "r²SCAN", "starting_structure": "a calculated one from the Alexandria database"}, "values": {"unscreened_plasma_energy_of_free_electrons_eV": 1.54, "polarisation_of_plasmon_and_onset": "none, as they are those of the mean ε", "lowest_plasmon_eV": 10.26, "interband_onset_eV": null, "reflectance_percent": {"450 nm": 29, "550 nm": 30, "633 nm": 26, "650 nm": 25}, "permittivity_at_633_nm": {"ε1": 6.6, "ε2": 5.0}, "interband_ε2": {"0.5 eV": 43, "0.75 eV": 24, "1 eV": 14, "1.25 eV": 7.1, "1.5 eV": 3.8, "2 eV": 5.1, "3 eV": 7.7, "5 eV": 7.1}, "colour_CIELAB": {"L*": 61, "a*": -4, "b*": 0, "C*": 4}, "sunlight_absorbed_by_an_opaque_piece_percent": 64, "daylight_through_a_10_nm_film_percent": 52, "width_of_hyperbolic_range_eV": 0.0, "absorption_of_a_small_sphere_in_water_um2_per_um3": {"400 to 700 nm": 12, "700 to 1350 nm": 12}, "mean_interband_ε2_from_800_to_2500_nm": 16}, "ground_state": {"method": "r²SCAN", "program": "dft", "energy_above_hull_meV_per_atom": 125, "magnetic_order": "ferrimagnetic"}, "notes_on_the_results": {"notes": ["The free electrons' plasma energy is 1.54 eV (1.5 across c and 1.6 along c). The mean ε₁ first rises through zero at 0.13 eV, but with an ε₂ of 150 that is too damped to count as a plasmon. The lowest zero that is sharp, or has little loss, is the plasmon at 10.26 eV. By axis, the lowest plasmons are: 1.44 eV across c and none under 8 eV (a zero at 0.16 eV is too damped) along c.", "Up to 8 eV, the mean ε₂ of the transitions between bands has local peaks of 8.2 at 3.2 eV and 10 at 6.1 eV. It is already over 1 at 0.3 eV, the lowest energy that is looked at, so no onset is given. A clear window, in which it stays under 1 just above the plasmon, is looked for only where the plasmon lies under 5 eV.", "Between 0.5 and 5 eV, a small sphere of it in water absorbs with its most prominent peak at 1.36 eV, where its cross-section for each volume is 22 μm² per μm³ and ε is −2.0 + 4.6i for the polarisation that absorbs most. By 5 eV that cross-section has risen further, to 35. The sphere's plasmon needs ε₁ near −3.5 and a small ε₂.", "From 1.04 eV to 1.43 eV, ε₁ is negative for one polarisation and positive for another, and that is the widest of several such stretches. But to count as hyperbolic it has to be larger in size than ε₂ in both, and no such range is 0.05 eV wide. Within that stretch it comes nearest at 1.34 eV, where ε is −2.4 + 5.0i across c and 2.9 + 5.9i along c.", "The remaining notes are on the crystal's structure and ground state.", "The crystal lies 125 meV per atom above another structure of this formula, one built by analogy with a form of Rh₂MoO₆, in space group P4_2/mnm.", "The ground state leaves out spin–orbit coupling, which is strong on Rh, and can change or remove the moments, and with them the order and any gap."]}, "run_times": {"this_property": ["r²SCAN single point with independent-particle optics (9 atoms, 1,200 k-points, 89 bands, k·p interpolation between the k-points, spin-polarised): 57 s on 16 vCPUs (Intel Xeon)."]}}